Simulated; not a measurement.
{"material": "amorphous Mg₀.₇Hf₀.₃O₁.₁₁N₀.₁₂ on 4H-SiC", "family": "amorphous insulators on GaN and silicon carbide", "design": {"channel": "4H-SiC", "host": "Mg", "guest": "Hf", "share": 0.3, "nitrogen": 0.1}, "what": "one cell of amorphous Mg₀.₇Hf₀.₃O₁.₁₁N₀.₁₂", "formula": "Hf16Mg37N6O60", "method": "Quenched from the melt with the learned potential PET-MAD, which also gave the vibrations, and relaxed with its cell in r²SCAN (our DFT code). The gap with vibrations is from one snapshot, so its difference from the gap at rest is noisy. A gap is at Γ. It passes over one filled level for every 20 anions, and up to as many empty ones that are spread over fewer than ten atoms. The optical permittivity is from r²SCAN in VASP.", "check_against_measurements": {"summary": "Barriers for holes were compared with 18 photoemission values from three groups, mostly of simple oxides on GaN. A change of insulator within one group's values was 0.63 eV off, against 1.03 eV for predicting no change, but among the metal oxides alone it was hardly better than predicting no change. Barriers for electrons failed the same check (1.6 eV off, no better than no change), and oxynitrides, the interface's own dipole and the other properties are unchecked.", "properties": {"barrier for holes": {"bar": "missed, with an error in a change of 0.63 eV, where 0.5 was allowed and predicting no change gives 1.03", "least_change_taken_as_resolved": "0.65 eV"}}, "failed": {"barrier for electrons": "an error in a change of 1.63 eV, against a bar of 0.50 and 1.60 for predicting no change"}}, "known_limit": "Against 12 measured cases on GaN and SiC, ten of this method's conduction edges were within about 0.8 eV, as often high as low. MgO's was about 3 eV too low, and that of an oxide of Al and Ti 1.5 eV too high. So a change in the barrier for electrons between insulators was no better than predicting none.", "caveats": ["By our own rule, a cell is partly crystallised if its cations' strongest Bragg peak is over half a perfect crystal's. Glassy ones have 0.15 to 0.4 of it, and some lie between.", "The hybrid's gaps of these glasses can miss those of real films by about 2 eV either way. Silica's is 9.9 eV against a measured 8.9 (Afanas'ev and Stesmans, 2000), and MgO's barriers on GaN are 2.3 eV for holes and 0.1 for electrons, against a measured 1.2 and 2.8 (Supardan and colleagues, 2019)."], "quench_ps": 14.1, "partly_crystallised": false, "density_g_cm3": 5.624, "optical_permittivity_zz": 3.589, "gap_ev": {"r2scan": 3.462, "hse06": 4.283, "dielectric_dependent_pbe0": 5.256, "dielectric_dependent_pbe0_with_vibrations": 5.021}, "cations": {"Hf": {"anions_around": 5.875, "median_bond_angstrom": 2.101}, "Mg": {"anions_around": 4.757, "median_bond_angstrom": 2.045}}, "largest_force_left_ev_angstrom": 0.02, "structure_from_learned_potential": {"lattice_angstrom": [[11.235, 0.0, 0.0], [0.0, 11.235, 0.0], [0.0, 0.0, 11.235]], "sites_fractional": [["Hf", 0.6272, 0.7184, 0.7222], ["O", 0.4433, 0.9662, 0.8281], ["Hf", 0.6883, 0.9193, 0.5416], ["O", 0.5922, 0.3126, 0.5494], ["O", 0.5904, 0.8909, 0.3844], ["O", 0.1199, 0.3652, 0.3592], ["O", 0.0994, 0.9233, 0.569], ["Mg", 0.0495, 0.3717, 0.9833], ["O", 0.502, 0.0838, 0.227], ["Hf", 0.9566, 0.3108, 0.6048], ["O", 0.4389, 0.3591, 0.0028], ["Mg", 0.9694, 0.6466, 0.0524], ["O", 0.0113, 0.0175, 0.1323], ["N", 0.7158, 0.7354, 0.5401], ["Mg", 0.364, 0.027, 0.1232], ["O", 0.7594, 0.9765, 0.2338], ["O", 0.0524, 0.2943, 0.1415], ["O", 0.0395, 0.5524, 0.9091], ["O", 0.6972, 0.9486, 0.0178], ["O", 0.2127, 0.001, 0.9901], ["O", 0.6909, 0.1996, 0.0406], ["O", 0.4279, 0.138, 0.9956], ["O", 0.4396, 0.8774, 0.0942], ["O", 0.209, 0.4492, 0.0357], ["O", 0.1574, 0.2204, 0.9135], ["Hf", 0.0624, 0.8914, 0.0081], ["Mg", 0.132, 0.1494, 0.088], ["O", 0.8716, 0.2889, 0.448], ["Hf", 0.3016, 0.1009, 0.8702], ["Mg", 0.8619, 0.8365, 0.2462], ["Mg", 0.1871, 0.0808, 0.5551], ["Mg", 0.9646, 0.0412, 0.5063], ["Mg", 0.4275, 0.5222, 0.3536], ["O", 0.3379, 0.9481, 0.4803], ["Mg", 0.3596, 0.4639, 0.1232], ["O", 0.262, 0.5446, 0.2803], ["Mg", 0.1307, 0.4382, 0.199], ["Mg", 0.747, 0.1202, 0.3355], ["O", 0.8019, 0.683, 0.3041], ["O", 0.2616, 0.5058, 0.7904], ["Mg", 0.2886, 0.3636, 0.8989], ["Mg", 0.46, 0.294, 0.433], ["Hf", 0.8296, 0.0638, 0.0902], ["O", 0.233, 0.6717, 0.5362], ["Mg", 0.5953, 0.9289, 0.1762], ["O", 0.2748, 0.7486, 0.8114], ["N", 0.0371, 0.1596, 0.6409], ["O", 0.3609, 0.2526, 0.777], ["Mg", 0.3554, 0.6346, 0.6874], ["O", 0.0207, 0.9151, 0.8338], ["Hf", 0.4127, 0.953, 0.6421], ["O", 0.1816, 0.8097, 0.3349], ["O", 0.001, 0.7331, 0.6551], ["O", 0.1329, 0.406, 0.6028], ["Hf", 0.8593, 0.6136, 0.6112], ["Mg", 0.094, 0.5198, 0.7396], ["Mg", 0.1475, 0.8526, 0.7265], ["Mg", 0.4136, 0.805, 0.9329], ["Mg", 0.982, 0.2557, 0.3059], ["Hf", 0.7691, 0.2517, 0.8708], ["N", 0.1462, 0.7432, 0.0473], ["O", 0.448, 0.6968, 0.3363], ["Mg", 0.5097, 0.2561, 0.8751], ["Mg", 0.8584, 0.526, 0.8752], ["Hf", 0.7155, 0.3863, 0.4098], ["O", 0.8193, 0.4381, 0.2681], ["O", 0.9609, 0.8833, 0.3813], ["Mg", 0.7246, 0.7608, 0.0171], ["O", 0.2547, 0.0131, 0.7148], ["O", 0.6296, 0.7364, 0.1743], ["O", 0.0074, 0.5955, 0.4656], ["O", 0.6243, 0.2523, 0.3241], ["N", 0.7191, 0.9117, 0.7233], ["O", 0.5481, 0.0438, 0.5666], ["O", 0.6063, 0.5272, 0.3568], ["O", 0.6252, 0.1448, 0.8008], ["O", 0.7532, 0.4822, 0.5557], ["O", 0.4139, 0.3498, 0.2573], ["Mg", 0.0195, 0.1014, 0.8063], ["Mg", 0.296, 0.3239, 0.6251], ["O", 0.847, 0.192, 0.2122], ["Mg", 0.9221, 0.5632, 0.3196], ["Mg", 0.6231, 0.4356, 0.6734], ["Mg", 0.5527, 0.4919, 0.9673], ["O", 0.3209, 0.1983, 0.4919], ["O", 0.6368, 0.3834, 0.8451], ["Mg", 0.7965, 0.3394, 0.1229], ["Mg", 0.4667, 0.025, 0.3904], ["O", 0.7956, 0.5988, 0.0271], ["O", 0.3543, 0.4441, 0.4967], ["O", 0.5237, 0.5736, 0.7143], ["O", 0.2377, 0.0943, 0.219], ["O", 0.9, 0.8192, 0.0654], ["O", 0.7862, 0.059, 0.4982], ["O", 0.8743, 0.3659, 0.9583], ["O", 0.8841, 0.1133, 0.9185], ["Mg", 0.8834, 0.8241, 0.7632], ["Hf", 0.0677, 0.778, 0.4781], ["Mg", 0.2212, 0.214, 0.3452], ["O", 0.0765, 0.1179, 0.3937], ["O", 0.5855, 0.7833, 0.8877], ["Mg", 0.6706, 0.1712, 0.623], ["N", 0.4003, 0.617, 0.0212], ["Hf", 0.185, 0.501, 0.4581], ["O", 0.8084, 0.2576, 0.698], ["Hf", 0.232, 0.6189, 0.9435], ["Hf", 0.6344, 0.7101, 0.37], ["Mg", 0.1116, 0.9813, 0.2902], ["Hf", 0.6226, 0.9737, 0.8608], ["N", 0.7902, 0.6611, 0.771], ["O", 0.9336, 0.4697, 0.7058], ["O", 0.4651, 0.7891, 0.6294], ["O", 0.0339, 0.5824, 0.1986], ["Hf", 0.5316, 0.2583, 0.1481], ["Mg", 0.4565, 0.7202, 0.1585], ["O", 0.6283, 0.4174, 0.1183], ["Mg", 0.3313, 0.781, 0.4301], ["Mg", 0.174, 0.6856, 0.2141], ["Mg", 0.7136, 0.5622, 0.1795]]}, "structure_after_r2scan": {"lattice_angstrom": [[11.193, 0.331, -0.044], [0.331, 11.396, 0.31], [-0.044, 0.31, 11.128]], "sites_fractional": [["Hf", 0.6232, 0.7165, 0.7256], ["O", 0.4792, 0.9328, 0.7969], ["Hf", 0.7186, 0.9071, 0.5215], ["O", 0.6021, 0.3034, 0.5554], ["O", 0.5892, 0.8858, 0.3774], ["O", 0.1307, 0.3628, 0.3592], ["O", 0.0941, 0.9181, 0.5795], ["Mg", 0.0496, 0.394, 0.9796], ["O", 0.507, 0.0963, 0.2125], ["Hf", 0.9811, 0.3077, 0.6271], ["O", 0.4428, 0.3465, 0.0057], ["Mg", 0.9702, 0.6576, 0.0544], ["O", 0.0138, 0.016, 0.1438], ["N", 0.7026, 0.7238, 0.5439], ["Mg", 0.3733, 0.0495, 0.0983], ["O", 0.758, 0.9726, 0.2502], ["O", 0.0331, 0.3139, 0.1427], ["O", 0.0303, 0.5664, 0.9128], ["O", 0.6915, 0.9519, 0.0239], ["O", 0.1512, 0.0326, 0.9409], ["O", 0.6948, 0.1973, 0.0477], ["O", 0.3881, 0.1162, 0.9376], ["O", 0.4326, 0.8867, 0.0911], ["O", 0.2117, 0.4636, 0.042], ["O", 0.155, 0.2686, 0.9206], ["Hf", 0.045, 0.9029, 0.0054], ["Mg", 0.1111, 0.1632, 0.0721], ["O", 0.894, 0.2987, 0.4695], ["Hf", 0.2432, 0.1399, 0.827], ["Mg", 0.8608, 0.8273, 0.2677], ["Mg", 0.1959, 0.0683, 0.5443], ["Mg", 0.9649, 0.024, 0.49], ["Mg", 0.4268, 0.523, 0.353], ["O", 0.3321, 0.9531, 0.4612], ["Mg", 0.3637, 0.4677, 0.1224], ["O", 0.2587, 0.5511, 0.2839], ["Mg", 0.1297, 0.4453, 0.1985], ["Mg", 0.7427, 0.1194, 0.3374], ["O", 0.7949, 0.6764, 0.3145], ["O", 0.2537, 0.5303, 0.7972], ["Mg", 0.2883, 0.3786, 0.8979], ["Mg", 0.4702, 0.2935, 0.4338], ["Hf", 0.8251, 0.0579, 0.1036], ["O", 0.228, 0.6668, 0.5359], ["Mg", 0.5922, 0.9278, 0.1787], ["O", 0.2843, 0.7627, 0.8172], ["N", 0.096, 0.1688, 0.6789], ["O", 0.3506, 0.2771, 0.7626], ["Mg", 0.3508, 0.6422, 0.6948], ["O", 0.0029, 0.8998, 0.8255], ["Hf", 0.4271, 0.9445, 0.6251], ["O", 0.1508, 0.8177, 0.3403], ["O", 0.0011, 0.7009, 0.6636], ["O", 0.1377, 0.4104, 0.604], ["Hf", 0.8485, 0.6004, 0.6067], ["Mg", 0.0864, 0.5417, 0.7381], ["Mg", 0.1639, 0.8815, 0.7459], ["Mg", 0.4264, 0.8135, 0.9271], ["Mg", 0.9833, 0.2616, 0.3169], ["Hf", 0.7663, 0.2484, 0.8782], ["N", 0.1437, 0.758, 0.0478], ["O", 0.4377, 0.6974, 0.3366], ["Mg", 0.4942, 0.2335, 0.8663], ["Mg", 0.8559, 0.5292, 0.8875], ["Hf", 0.7233, 0.3808, 0.4233], ["O", 0.8252, 0.4322, 0.2765], ["O", 0.9036, 0.8625, 0.4423], ["Mg", 0.7256, 0.7638, 0.0347], ["O", 0.2772, 0.0084, 0.7005], ["O", 0.6221, 0.7353, 0.1787], ["O", 0.0075, 0.5939, 0.4649], ["O", 0.6318, 0.2579, 0.3309], ["N", 0.7363, 0.9029, 0.7081], ["O", 0.5624, 0.0322, 0.5482], ["O", 0.6071, 0.5214, 0.3596], ["O", 0.6335, 0.1362, 0.8006], ["O", 0.7424, 0.4736, 0.5691], ["O", 0.4256, 0.3635, 0.2591], ["Mg", 0.973, 0.0805, 0.7858], ["Mg", 0.2888, 0.3086, 0.6034], ["O", 0.8531, 0.1854, 0.2236], ["Mg", 0.9209, 0.5577, 0.3218], ["Mg", 0.6022, 0.432, 0.6725], ["Mg", 0.5451, 0.4894, 0.9453], ["O", 0.3358, 0.1908, 0.4751], ["O", 0.6262, 0.3646, 0.838], ["Mg", 0.8294, 0.3419, 0.127], ["Mg", 0.4668, 0.0314, 0.3806], ["O", 0.8054, 0.6046, 0.0392], ["O", 0.359, 0.4375, 0.4962], ["O", 0.5222, 0.5743, 0.7455], ["O", 0.2386, 0.1091, 0.1955], ["O", 0.8941, 0.8283, 0.0829], ["O", 0.7944, 0.0708, 0.5007], ["O", 0.8709, 0.3629, 0.9514], ["O", 0.8835, 0.0968, 0.934], ["Mg", 0.8885, 0.7964, 0.7614], ["Hf", 0.0629, 0.7687, 0.5011], ["Mg", 0.2307, 0.2141, 0.3322], ["O", 0.0855, 0.1091, 0.3948], ["O", 0.6088, 0.7742, 0.8977], ["Mg", 0.6852, 0.1528, 0.624], ["N", 0.4054, 0.6187, 0.0231], ["Hf", 0.1857, 0.5026, 0.4544], ["O", 0.8459, 0.2161, 0.7167], ["Hf", 0.2359, 0.6343, 0.9478], ["Hf", 0.6233, 0.705, 0.3735], ["Mg", 0.139, 0.9903, 0.2777], ["Hf", 0.6407, 0.9628, 0.8499], ["N", 0.7857, 0.6464, 0.766], ["O", 0.9384, 0.4576, 0.7133], ["O", 0.4463, 0.7734, 0.6083], ["O", 0.0325, 0.5912, 0.2046], ["Hf", 0.5519, 0.2764, 0.1545], ["Mg", 0.4489, 0.7264, 0.157], ["O", 0.6413, 0.4222, 0.1077], ["Mg", 0.33, 0.782, 0.4419], ["Mg", 0.1632, 0.6953, 0.221], ["Mg", 0.7099, 0.5583, 0.1824]]}, "run_times": ["r²SCAN and HSE06 on the channel's crystal in our DFT code (8 atoms): 8 s on 16 vCPUs (Intel Xeon).", "melt, quench and vibrations of the glass with PET-MAD, 6 runs (119 atoms): 2,319 to 2,494 s each on 4 vCPUs (AMD EPYC).", "r²SCAN relaxation of the glass in our DFT code, 6 runs (119 atoms): 275 to 1,080 s each on 16 vCPUs (Intel Xeon).", "levels of the glass in our DFT code, once with HSE06 and twice with dielectric-dependent PBE0, 6 runs (119 atoms): 755 to 1,123 s each on 16 vCPUs (Intel Xeon).", "melt and quench of the insulator on the channel with PET-MAD, 10 runs (291 atoms): 628 to 1,644 s each on 16 vCPUs (AMD EPYC, Intel Xeon).", "r²SCAN relaxation of the stack in our DFT code, 10 runs (387 atoms): 293 to 510 s each on 16 vCPUs (Intel Xeon)."]}